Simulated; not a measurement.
{"formula": "MgTe2O5", "space_group": "Pbcn", "property": "relaxed structure and ground state", "method": {"name": "PBE", "program": "dft", "in_general": "The crystal is relaxed with density functional theory in a plane-wave PAW code, using PBE, a GGA functional, with spin. DFT starts from a learned potential's guess (PET-MAD or PET-OMat) where that lies near the starting structure, and from the starting structure too where the guess goes far. A few collinear magnetic orders are tried wherever a moment survives, and the relaxation keeps the starting symmetry unless such an order lowers it. All this is at 0 K, for perfectly ordered crystals, without zero-point energy, spin–orbit coupling, a Hubbard U or long-range dispersion forces."}, "values": {"volume_Å3_per_atom": 15.22, "density_g_per_cm3": 4.9, "formation_energy_eV_per_atom": -1.473, "band_gap_eV": 2.41, "least_direct_gap_eV": 2.41, "magnetic_order": "none"}, "structure": {"cell": {"a": 7.406, "b": 10.848, "c": 6.061}, "sites": [["Mg", "4c", 0, 0.0592, 0.25], ["Te", "8d", 0.1374, 0.3466, 0.0116], ["O", "4c", 0, 0.4397, 0.25], ["O", "8d", 0.1464, 0.0651, 0.5504], ["O", "8d", 0.1909, 0.2059, 0.1854]], "relaxed_in": "PBE", "starting_structure": "a measured one from the Crystallography Open Database", "before_relaxation": {"space_group": "Pbcn", "cell": {"a": 7.239, "b": 10.658, "c": 5.988}, "sites": [["Mg", "4c", 0, 0.0567, 0.25], ["Te", "8d", 0.1334, 0.3454, 0.01], ["O", "4c", 0, 0.4375, 0.25], ["O", "8d", 0.1494, 0.0658, 0.5487], ["O", "8d", 0.1906, 0.2054, 0.1816]]}}, "measured": ["Measured at 295 K: a = 7.239 Å, b = 10.658 Å and c = 5.988 Å (Weil, Acta Crystallographica E, 2005; COD 2207243). The relaxed volume is 5.4% larger. In the measured cell, the relaxed fractional coordinates put every atom within 0.04 Å of its measured place."], "notes_on_the_results": {"notes": ["Relaxed MgTe₂O₅: space group Pbcn, 32 atoms in the primitive cell, 15.22 Å³ per atom, 4.90 g/cm³", "Neighbours: Mg has 6 O (2 at 2.11, 2 at 2.12 and 2 at 2.17 Å) [MgO₆ octahedron, angles 78 to 104°]. Te has 4 O (3 at 1.88 to 2.04 and 1 at 2.42 Å). O1 has 2 Te at 2.04 Å (121° apart). O2 has 1 Te at 1.88 Å and 2 Mg at 2.11 and 2.12 Å. O3 has 2 Te at 1.90 and 2.42 Å and 1 Mg at 2.17 Å. The shortest Mg–Mg distance is 3.29 Å.", "Formation energy: −1.473 eV per atom, from hcp Mg (space group P6_3/mmc), trigonal Te (space group P3_121) and O₂ molecules.", "Magnetism: no moments survive from a start with parallel spins.", "Band gap (PBE): 2.41 eV, direct, at Γ."]}, "run_times": {"this_calculation": ["The learned potential PET-MAD, first guess at the structure, which DFT may not use (32 atoms): 9 s on 4 vCPUs (AMD EPYC).", "PBE single point, 2 runs (32 atoms): 27 s (24 k-points, spin-polarised) and 27 s (90 k-points) on 4 vCPUs (AMD EPYC).", "PBE relaxation (32 atoms, 24 k-points, 9 steps): 11 s on 16 vCPUs (Intel Xeon).", "PBE single point with band energies (32 atoms, 24 k-points, bands at 57 k-points): 12 s on 16 vCPUs (AMD EPYC).", "PBE single point with band energies (32 atoms, 24 k-points, bands at 4 k-points): 12 s on 4 vCPUs (AMD EPYC).", "Together these used 11 vCPU-minutes."]}}